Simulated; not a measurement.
{"material": "amorphous B₆₉N₃₁ at 2.935 g/cm³", "family": "covalent amorphous films", "design": {"base": "B", "second": "N", "second_percent": 31, "third": null, "third_percent": 0, "fourth": null, "fourth_percent": 0, "packing": 94}, "nominal_atomic_percent": {"B": 69.0, "N": 31.0}, "method": "One cell of this glass, which learned potentials quenched from the melt and DFT then relaxed. One cell's values scatter about the glass's. Springs hindered gas molecules from forming while it was hot, and where there is Si they also hinder any O from bonding to C or H. The density is an input. So fast a quench leaves far more dangling bonds than a real film has, and the composition may really crystallise or unmix. VASP then calculated the cells in r²SCAN+rVV10 at one k-point, without spin. A cell counts as relaxed if no force is over 0.15 eV/Å. A learned potential proposes how the ions follow a strain or a field, and directions in which it slides are pinned. That can leave one cell's modulus a fifth too high. The moduli are Voigt's averages, an upper bound. Neighbours are counted within 0.4 Å of the sum of their covalent radii but not across four-membered rings, and their means are over the atoms other than hydrogen. The mean bond length averages each kind of bond's median, and leaves out bonds to hydrogen. The formation energy is from the elements' crystals and molecules, whose runs had their own cutoff and k-meshes, with no correction. The electrons' responses are plain r²SCAN's. The spectrum is of independent electrons on a finer mesh, with the empty bands raised by HSE06's shift. The index is at 633 nm, from ε∞ in a finite field, with that spectrum's dispersion. A defect's absorption can pull a cell's index below √ε∞.", "check_against_measurements": {"summary": "Against measurements on deposited films, at their measured densities, this method's mean error, and its root-mean-square error in a change, were: Young's modulus 15% high and 31% (9 cases, and 4 with no value); index 31% high and 76% (10 cases, and 7 with no value); dielectric constant κ 4% low and 23% (13 cases, and 1 with no value). Over amorphous materials of all sorts, they were 1% high and 2% for 50 bond lengths, and 1% high and 13% for 53 coordination numbers. The index did no better than predicting no change. No formation energy or thermal conductivity was compared.", "properties": {"Young's modulus": {"bar": "missed, with an error in a change of 31%, against a bar of 22% and 143% for predicting no change", "least_change_taken_as_resolved": "37%"}, "dielectric constant κ": {"bar": "missed, with an error in a change of 23%, against a bar of 15% and 40% for predicting no change", "least_change_taken_as_resolved": "27%"}, "mean bond length": {"bar": "missed, with an error in a change of 2.7% among films, against a bar of 2% and 22% for predicting no change", "least_change_taken_as_resolved": "4%"}, "mean coordination number": {"bar": "missed, with an error in a change of 13% (15% among films), against a bar of 10% and 69% for predicting no change", "least_change_taken_as_resolved": "17%"}}, "failed": {"refractive index": "an error in a change of 76%, against a bar of 3.5% and 18% for predicting no change"}}, "atoms_in_the_cell": {"B": 69, "N": 31}, "density_g_per_cm3": 2.935, "youngs_modulus_gpa": 509.828, "mean_coordination": 4.52, "mean_bond_length_angstrom": 1.662, "formation_energy_ev_per_atom": -0.362, "pressure_gpa": 7.958, "refractive_index": 2.875, "bulk_modulus_gpa": 285.066, "shear_modulus_gpa": 212.088, "electronic_dielectric_constant": 9.156, "hse06_gap_between_levels_at_gamma_ev": 0.992, "failures": [], "structure_from_the_learned_potential": {"cubic_cell_side_angstrom": 8.74, "positions_angstrom": {"B": [[5.632, 6.912, 2.627], [7.687, 5.826, 6.244], [8.555, 0.755, 7.644], [7.804, 5.179, 4.506], [0.786, 8.234, 8.485], [4.679, 2.842, 4.467], [7.722, 7.946, 8.292], [3.123, 2.958, 0.238], [4.859, 5.335, 6.948], [1.494, 0.848, 0.996], [1.9, 8.577, 3.054], [8.386, 3.61, 4.831], [8.355, 7.532, 3.493], [8.452, 6.64, 7.339], [2.877, 1.713, 7.635], [8.664, 6.619, 0.327], [3.287, 4.766, 6.273], [7.076, 4.364, 5.915], [2.071, 6.014, 6.62], [6.708, 1.541, 5.871], [0.618, 2.256, 2.86], [5.508, 0.953, 8.117], [0.576, 6.411, 5.751], [4.424, 0.767, 5.918], [5.948, 4.763, 0.651], [7.966, 3.869, 0.995], [1.131, 7.607, 6.792], [5.107, 0.459, 3.619], [7.086, 7.148, 1.039], [3.101, 1.08, 4.937], [3.02, 7.354, 4.666], [6.82, 7.263, 6.825], [1.312, 6.176, 3.32], [3.478, 5.403, 0.898], [0.836, 8.692, 5.379], [5.226, 6.892, 7.28], [6.209, 4.961, 3.966], [7.772, 1.482, 1.092], [8.193, 4.893, 7.586], [2.208, 4.212, 2.084], [4.774, 3.839, 2.091], [4.785, 6.183, 0.085], [5.035, 3.076, 6.834], [7.555, 1.194, 4.316], [6.819, 8.517, 5.504], [3.659, 8.217, 1.688], [7.796, 2.757, 6.165], [0.594, 2.891, 8.623], [3.158, 7.072, 0.582], [1.326, 7.312, 1.068], [2.417, 7.204, 7.759], [6.526, 0.128, 0.46], [6.939, 0.244, 7.155], [3.939, 7.862, 7.799], [2.075, 4.538, 7.666], [2.224, 2.173, 6.039], [2.289, 3.175, 4.587], [5.598, 2.892, 0.812], [4.694, 7.141, 4.95], [3.75, 6.582, 6.362], [3.71, 5.317, 3.727], [6.782, 2.598, 2.996], [6.831, 0.192, 2.095], [0.757, 1.324, 6.36], [7.149, 2.833, 7.8], [3.28, 1.876, 2.519], [0.092, 5.115, 1.497], [3.347, 3.237, 7.158], [0.76, 3.11, 6.083]], "N": [[1.912, 2.003, 0.113], [5.721, 2.451, 8.11], [2.574, 4.365, 0.425], [2.627, 6.272, 3.915], [4.718, 8.12, 2.584], [8.229, 8.611, 4.559], [8.19, 1.934, 8.464], [4.036, 1.596, 3.767], [3.651, 4.794, 2.321], [7.159, 7.533, 2.554], [6.999, 2.718, 1.552], [2.171, 8.659, 4.488], [5.356, 8.471, 4.999], [1.012, 7.573, 2.559], [6.449, 1.1, 3.222], [5.88, 6.211, 1.152], [0.713, 3.927, 7.467], [5.664, 3.585, 3.45], [5.249, 2.071, 5.722], [0.113, 6.301, 4.29], [7.181, 4.292, 8.523], [3.483, 4.096, 4.774], [8.203, 2.565, 3.738], [1.121, 5.086, 2.413], [5.153, 6.037, 3.917], [4.178, 2.563, 1.416], [4.115, 0.603, 7.515], [0.34, 1.311, 1.859], [2.657, 0.568, 2.007], [5.675, 4.341, 6.359], [2.024, 2.833, 3.018]]}}, "structure_relaxed_by_dft": {"cubic_cell_side_angstrom": 8.74, "positions_angstrom": {"B": [[5.604, 6.937, 2.587], [7.688, 5.747, 6.29], [8.554, 0.758, 7.659], [7.832, 5.185, 4.583], [0.757, 8.2, 8.449], [4.697, 2.84, 4.463], [7.688, 7.948, 8.31], [3.117, 2.955, 0.212], [4.829, 5.324, 6.998], [1.504, 0.853, 1.01], [1.892, 8.578, 3.072], [8.355, 3.625, 4.808], [8.361, 7.533, 3.469], [8.446, 6.649, 7.324], [2.972, 1.636, 7.597], [8.615, 6.578, 0.322], [3.289, 4.736, 6.28], [7.06, 4.258, 6.116], [2.069, 6.036, 6.597], [6.719, 1.518, 5.878], [0.617, 2.308, 2.843], [5.565, 0.975, 8.088], [0.475, 6.337, 5.705], [4.439, 0.764, 5.899], [6.163, 4.804, 0.966], [7.623, 4.041, 1.278], [1.065, 7.56, 6.731], [5.08, 0.451, 3.604], [7.052, 7.159, 1.026], [3.104, 1.088, 4.935], [2.866, 7.302, 4.835], [6.83, 7.284, 6.792], [1.341, 6.224, 3.286], [3.466, 5.394, 0.851], [0.811, 8.729, 5.435], [5.222, 6.891, 7.194], [6.219, 4.943, 4.002], [7.817, 1.55, 1.114], [8.264, 4.937, 7.763], [2.224, 4.217, 2.128], [4.82, 3.879, 2.073], [4.712, 6.246, 0.027], [5.004, 3.056, 6.818], [7.565, 1.187, 4.326], [6.87, 8.522, 5.466], [3.628, 8.229, 1.687], [7.792, 2.73, 6.152], [0.761, 2.465, 8.048], [3.147, 7.125, 0.524], [1.291, 7.382, 1.038], [2.301, 7.215, 7.799], [6.563, 0.164, 0.466], [6.974, 0.252, 7.145], [3.965, 7.838, 7.784], [2.102, 4.492, 7.677], [2.277, 2.167, 6.033], [2.267, 3.217, 4.611], [5.562, 2.79, 0.813], [4.887, 7.065, 5.04], [3.741, 6.667, 6.301], [3.723, 5.325, 3.725], [6.753, 2.576, 3.017], [6.808, 0.196, 2.105], [0.778, 1.412, 6.392], [7.16, 2.929, 7.849], [3.264, 1.892, 2.523], [0.062, 5.055, 1.577], [3.357, 3.21, 7.151], [0.805, 3.164, 5.994]], "N": [[1.993, 1.874, 0.02], [5.741, 2.475, 8.105], [2.531, 4.353, 0.428], [2.674, 6.33, 3.891], [4.689, 8.123, 2.574], [8.244, 8.614, 4.531], [8.183, 1.979, 8.483], [4.028, 1.605, 3.759], [3.667, 4.817, 2.298], [7.146, 7.533, 2.537], [6.945, 2.687, 1.581], [2.167, 8.654, 4.509], [5.351, 8.449, 4.986], [1.019, 7.589, 2.525], [6.436, 1.082, 3.234], [5.797, 6.273, 1.109], [0.762, 3.9, 7.45], [5.661, 3.575, 3.469], [5.273, 2.051, 5.709], [0.127, 6.318, 4.249], [7.182, 4.317, 8.585], [3.494, 4.118, 4.767], [8.19, 2.565, 3.727], [1.152, 5.111, 2.416], [5.18, 6.037, 3.922], [4.148, 2.571, 1.386], [4.159, 0.593, 7.487], [0.371, 1.37, 1.839], [2.639, 0.584, 2.023], [5.649, 4.328, 6.387], [2.029, 2.862, 3.023]]}}, "run_times": ["melt and quenches on learned NEPs in LAMMPS, and an anneal on PET-MAD-S 1.6, 6 runs (100 atoms): 5,361 to 5,892 s each on 4 vCPUs (AMD EPYC).", "r²SCAN+rVV10 relaxation in VASP, 6 runs (100 atoms): 225 to 1,253 s each on 16 vCPUs (AMD EPYC, Intel Xeon).", "r²SCAN response to a field in VASP, 4 runs (100 atoms): 330 to 543 s each on 16 vCPUs (Intel Xeon).", "r²SCAN+rVV10 force constants in VASP, 2 runs (100 atoms): 415 to 491 s each on 16 vCPUs (AMD EPYC, Intel Xeon).", "r²SCAN+rVV10 elastic constants in VASP, 4 runs (100 atoms): 403 to 1,048 s each on 16 vCPUs (Intel Xeon).", "HSE06 levels in VASP, 4 runs (100 atoms): 42 to 52 s each on 16 vCPUs (AMD EPYC, Intel Xeon).", "r²SCAN optical spectrum in VASP, 4 runs (100 atoms): 182 to 259 s each on 16 vCPUs (AMD EPYC).", "r²SCAN+rVV10 force constants in VASP, with no result, 2 runs: 308 to 407 s each on 16 vCPUs (AMD EPYC).", "r²SCAN+rVV10 elastic constants in VASP, with no result, 2 runs: 223 to 231 s each on 16 vCPUs (Intel Xeon)."]}